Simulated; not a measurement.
{"formula": "KZnCrTe3", "space_group": "P2_1/m", "property": "refractive index and optical absorption", "method": {"name": "r²SCAN+rVV10 by independent particles, moved to HSE06's gap, without excitons, local fields, phonons or spin–orbit coupling", "program": "dft", "known_error": "We have no test on magnets, and in our tests on 54 other crystals with direct gaps over 1.2 eV, it missed the refractive index measured below the gap by 3% on average."}, "notes": ["In a magnet one shift for all transitions is crude, and those within an ion's own shell, which colour many such crystals, are missing. If p, d or f levels of Te form a band edge, spin–orbit coupling mixes them, which can brighten a weak or forbidden transition, though not one that parity forbids, and can shrink the spread between polarisations.", "Spin–orbit coupling, which is left out, narrows the band gap by an estimated 0.21 eV, and may move the onsets by as much.", "HSE06 can open a false gap in a magnetic chalcogenide, pnictide or intermetallic compound of V, Cr, Fe, Co or Ni that is really a metal, or make a real gap far too wide: in one of our tests three times the measured one.", "The onsets share the error of HSE06's gap. In our tests on 44 magnetic insulators of 3d metals, HSE06 missed the measured gap, mostly an edge of absorption, by 0.7 eV on average, and was usually too wide.", "Coordinates of k are in the reciprocal axes of the conventional cell.", "The remaining notes are on the crystal's structure and ground state.", "Without a U, the gap in r²SCAN+rVV10 of a compound with moments on an open d shell can be several times too narrow.", "With spin–orbit coupling a gap in r²SCAN+rVV10 is usually too narrow, so it needn't be nearer the real one than the gap without.", "r²SCAN+rVV10 can choose the wrong magnetic order, or give one to a crystal that really has none."], "caution": "The crystal's structure or ground state is in some doubt; see the notes after the results.", "values": {"refractive_index_at_long_wavelengths": 2.95, "electronic_permittivity": 8.72, "refractive_index_at_589_nm": 3.0, "refractive_index_at_589_nm_by_polarisation": {"along b": 2.75, "at 11° from c": 2.94, "at 31° from a": 3.28}, "birefringence_at_long_wavelengths": 0.412, "birefringence_at_589_nm": 0.538, "abbe_number": null, "onset_of_direct_absorption_at_1_per_μm_eV": 1.1, "onset_above_band_gap_eV": 0.28, "onset_of_direct_absorption_at_10_per_μm_eV": 1.66, "direct_absorption_at_589_nm_per_μm": 20, "efficiency_of_an_ideal_solar_cell_0.5_μm_thick_by_direct_absorption_percent": 20.8}, "structure": {"cell": {"a": 8.975, "b": 4.143, "c": 10.083, "beta": 109.26}, "sites": [["K", "2e", 0.2131, 0.25, 0.2483], ["Zn", "2e", 0.0775, 0.25, 0.6016], ["Cr", "2e", 0.6686, 0.25, 0.1431], ["Te", "2e", 0.1235, 0.25, 0.8679], ["Te", "2e", 0.5353, 0.25, 0.8587], ["Te", "2e", 0.7617, 0.25, 0.4496]], "relaxed_in": "r²SCAN+rVV10", "starting_structure": "a calculated one from the Alexandria database"}, "ground_state": {"method": "r²SCAN+rVV10", "program": "dft", "energy_above_hull_meV_per_atom": 25, "magnetic_order": "ferromagnetic", "kind_of_order_is_decided_in_this_method": false}, "notes_on_the_results": {"notes": ["Every transition is moved up by 0.26 eV, which makes the least direct gap 1.02 eV, as in HSE06. The band gap in HSE06 is 0.82 eV, and without phonons nothing is absorbed between the two.", "The transition across r²SCAN+rVV10's least direct gap, at the zone-boundary point k = (0, 0, 0.5), is weak: its Kane energy 2|p|²/m is 0.75 eV, as a mean over polarisations. The first transition at that point whose mean Kane energy is 1 eV or more lies 1.13 eV higher.", "Some polarisation reaches 1 per μm at 1.05 eV, and at 1.32 eV all of them do, a spread of 0.28 eV. The first polarisation lies along b and the last at 23° from c, 90° apart.", "Up to 8 eV, the mean ε₂, smoothed by 0.1 eV, has peaks of 5.7 at 2.0 eV and 9.9 at 5.1 eV.", "Light of 589 nm lies above the direct gap, so the index there is the real part of a complex one, which we haven't tested and which can change fast with the wavelength. The mean index doesn't rise from 656 nm to 486, where it is 3.36 and 3.03, so it has no Abbe number.", "Sunlight (AM1.5G) offers 53.1 mA/cm² above the band gap of 0.82 eV, of which a film 500 nm thick on a mirror, with no reflection at its front, absorbs 42.5 by direct transitions. With only the radiative loss of a perfect absorber with that gap, a film's efficiency would be 20.8%.", "The remaining notes are on the crystal's structure and ground state.", "The magnetic order is undecided, since the lowest states are too close to rank with confidence.", "The gap depends on the order: in r²SCAN+rVV10 and on the same k-points, another state, with opposed spins and no net moment, has a gap that is 0.11 eV wider."]}, "run_times": {"this_property": ["HSE06 single point with band energies, 2 runs (12 atoms, 30 k-points, bands at 6 k-points, spin-polarised): 93 s to 2.4 min each on 16 vCPUs (Intel Xeon).", "PBEsol+U single point, 6 runs (12 atoms, 12 k-points, spin-polarised): 7 to 20 s each on 4 vCPUs (Intel Xeon), summing to 85 s.", "PBEsol+U search for the lowest filling of the orbitals (12 atoms, 12 k-points, spin-polarised, light settings): 13 s on 4 vCPUs (Intel Xeon).", "r²SCAN+rVV10 single point with independent-particle optics (12 atoms, 120 k-points, 60-point k-mesh for the optics, 159 bands, k·p interpolation between the k-points, spin-polarised): 1.7 min on 16 vCPUs (Intel Xeon).", "r²SCAN+rVV10 single point with independent-particle optics (12 atoms, 120 k-points, 1 k-point for the optics, 30 empty bands, spin-polarised): 30 s on 16 vCPUs (AMD EPYC).", "Together these used 1.7 vCPU-hours."]}}